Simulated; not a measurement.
{"formula": "La3TaPd12", "space_group": "P4/mmm", "property": "relaxed structure and formation energy", "method": {"name": "r²SCAN", "program": "dft", "known_error": "On alloys and other crystals with few anions or none in our tests, it missed measured formation enthalpies by 0.05 eV per atom and volumes by 1.5% on average. Its competing phases and elements may have used any of our builds. Put on one zero, their energies agreed within 0.13 meV per atom in nine of ten, but about one magnetic run in fifty ended in another state."}, "notes": ["A learned potential took the relaxation's first steps, and DFT finished it. No distortion of lower symmetry was looked for, except any that an order of spins or orbitals brings, so the crystal may be unstable against one.", "The values with spin–orbit coupling rest on a further run, with no atom moved. All the others leave it out.", "The hull is built from a list of measured and predicted phases of these elements, in the same method. Most of those were relaxed by a learned potential and then loosely by DFT, which in a few left the potential's cell as it was.", "In our tests the cohesive energies of 22 transition metals missed by 0.4 eV per atom on average, and a compound carries its elements' errors in proportion.", "The states at the Fermi level are averaged over about 0.1 eV.", "A label such as La1 counts that element's sites, in the structure's order.", "Our list of phases has no other structure of this formula, so none was compared."], "values": {"formation_energy_eV_per_atom": -0.72, "energy_above_hull_meV_per_atom": 15, "cohesive_energy_eV_per_atom": 5.03, "band_gap_eV": 0.0, "states_at_fermi_level_per_eV_per_atom": 0.15, "unenhanced_sommerfeld_coefficient_mJ_per_K2_per_mol_of_atoms": 0.36, "density_g_per_cm3": 11.01, "volume_Å3_per_atom": 17.66, "magnetic_order": "none", "formation_energy_with_spin_orbit_eV_per_atom": -0.718, "band_gap_with_spin_orbit_eV": 0.0, "states_at_fermi_level_with_spin_orbit_per_eV_per_atom": 0.16, "dimensions_of_bonding": 3, "is_polar": false, "nearest_neighbours_Å": {"Pd–Pd": 2.74, "Ta–Pd": 2.74, "La–Pd": 2.92}, "neighbours": {"La1 and La2": "12 Pd at 2.92 to 3.07 Å [cuboctahedron]", "Ta": "12 Pd (8 at 2.74 and 4 at 2.92 Å) [cuboctahedron]", "Pd1 and Pd3": "4 La at 2.92 Å and 8 Pd at 2.98 to 3.01 Å [cuboctahedron]", "Pd2": "8 Pd at 2.74 Å and 4 Ta at 2.92 Å [cuboctahedron]", "Pd4": "4 La (2 at 2.92 and 2 at 2.98 Å) and 8 Pd (4 at 2.92, 2 at 2.98 and 2 at 3.01 Å) [cuboctahedron]", "Pd5": "2 Ta at 2.74 Å, 8 Pd (2 at 2.74, 4 at 2.92 and 2 at 2.98 Å) and 2 La at 3.07 Å [cuboctahedron]"}, "lowest_mixture_of_other_formulas": [{"formula": "LaPd3", "space_group": "Pm-3m", "share_of_atoms": 0.75, "formation_energy_eV_per_atom": -0.82, "structure_is_from": "the Materials Project"}, {"formula": "TaPd3", "space_group": "I4/mmm", "share_of_atoms": 0.25, "formation_energy_eV_per_atom": -0.481, "structure_is_from": "the Materials Project"}], "energy_above_that_mixture_meV_per_atom": 15}, "structure": {"cell": {"a": 4.131, "c": 16.558}, "sites": [["La", "1a", 0, 0, 0], ["La", "2g", 0, 0, 0.2544], ["Ta", "1b", 0, 0, 0.5], ["Pd", "1c", 0.5, 0.5, 0], ["Pd", "1d", 0.5, 0.5, 0.5], ["Pd", "2h", 0.5, 0.5, 0.2621], ["Pd", "4i", 0, 0.5, 0.1299], ["Pd", "4i", 0, 0.5, 0.3917]], "relaxed_in": "r²SCAN", "before_relaxation": {"source": "a calculated one from the Alexandria database", "space_group": "P4/mmm", "cell": {"a": 4.165, "c": 16.648}, "sites": [["La", "1a", 0, 0, 0], ["La", "2g", 0, 0, 0.2536], ["Ta", "1b", 0, 0, 0.5], ["Pd", "1c", 0.5, 0.5, 0], ["Pd", "1d", 0.5, 0.5, 0.5], ["Pd", "2h", 0.5, 0.5, 0.2615], ["Pd", "4i", 0, 0.5, 0.1295], ["Pd", "4i", 0, 0.5, 0.391]]}}, "notes_on_the_results": {"notes": ["The formation energy is relative to double hcp La, bcc Ta and fcc Pd (ferromagnetic in r²SCAN, unlike the real metal; the moments lower that metal by about 10 meV per Pd atom).", "The relaxed crystal is itself among the listed phases, one from Alexandria.", "No lower state came from starting with parallel or opposed spins."]}, "run_times": {"relaxation_and_ground_state": ["The learned potential PET-MAD, first guess at the structure, which DFT may not use (16 atoms): 9 s on 4 vCPUs (AMD EPYC).", "r²SCAN single point, 6 runs (16 atoms): from 14 s (144 k-points, light settings) to 49 s (144 k-points, spin-polarised, light settings) on 4 vCPUs, summing to 2.8 min.", "r²SCAN single point, 3 runs (32 atoms, 72 k-points, spin-polarised, light settings): 33 to 59 s each on 16 vCPUs, summing to 2.2 min.", "r²SCAN relaxation (16 atoms, 243 k-points, 5 steps): 32 s on 16 vCPUs (Intel Xeon).", "r²SCAN single point with band energies (16 atoms, 196 k-points, bands at 102 k-points): 15 s on 16 vCPUs (AMD EPYC).", "r²SCAN single point with density of states (16 atoms, 98 k-points, 784-point k-mesh for the density of states): 17 s on 16 vCPUs (AMD EPYC).", "r²SCAN+SOC single point with density of states (16 atoms, 98 k-points, 784-point k-mesh for the density of states): 43 s on 16 vCPUs (AMD EPYC).", "Together these used 75 vCPU-minutes."]}}